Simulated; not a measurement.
{"step": "Si3H8* → SiH3SiHSiH3* + H*", "covered_by": "CH3*, 6 in the cell, or 3.8 a nm²", "face": "PtSi(011)", "about": "Part of a network of reactions for the thermal atomic layer deposition of PtSi on itself. The slab was cut from the crystal at rev-vdW-DF2's lattice (a = 5.657, b = 3.626, c = 5.967 Å), and is 8.2 Å thick, with its lowest 50% of atoms held and Si outermost. In rev-vdW-DF2 it had the lowest surface energy of 37 endings of 9 low-index faces that aren't polar, each in its smallest cell, at chemical potentials midway between those of the film's equilibria with its two neighbouring solids. In rev-vdW-DF2's tests of this slab with Cl, CO and an adatom, a finer k-mesh than the energies' moved an energy of adsorption by up to 0.02 eV (1.4%), and more held layers by 0.11 eV (9.7%), where the percentages are of those energies' mean size.", "method": "Plane-wave PAW DFT in our DFT code. rev-vdW-DF2 made the structures and vibrations, from starts that learned potentials proposed, and r²SCAN+rVV10, optB88-vdW and RPBE are single points on those structures. optB88-vdW is close kin to rev-vdW-DF2, so their agreement shows little. RPBE has no dispersion, so it binds large fragments too weakly, to the slab and to each other. A star marks what is adsorbed. Energies are electronic, with no zero-point energy unless they say so. PET-MAD ran with D3 dispersion. The slab is Pt48Si48, with its lowest 48 atoms held, in a cell of 1.58 nm² by 27.5 Å, with a dipole correction. Its k-mesh is 2×2 shifted for structures and 2×2 shifted for energies, which are extrapolated from a Gaussian smearing of 0.2 eV. Each energy had a search for lower electronic states. rev-vdW-DF2's also tested for a magnet, and the other methods have spin only where it found one. In a bond or a structure the slab's atoms are marked (s) and the layer's (l), and z is from the slab's highest atom under the layer alone. Atoms count as bonded within 1.22 times the sum of their covalent radii plus 0.1 Å, and hollows of different stacking aren't told apart. Wavenumbers are with the slab held still, so by the reduced mass the stretch of a bond to one of its atoms is too low, by up to about half where that atom is much the lighter. The layer is held still too, so the stretch of a heavy atom's bond to one of its light atoms can be several times too low. The layer's copies are spectators, and whatever the equation names is added to them. Every structure has that same count, which stay whole on the slab but are arranged anew, and its energy is taken against the layer alone, as its own search arranged it, which needn't be the lowest way. What is added can squeeze the spectators into the rest of a small cell, which can cost more than on a wide face at this coverage. Only a metal atom that is added, bare or in a complex, may bond to spectators, and not if one of its ligands is their like. Any other bond to one counts as another species, and so as another step. Whether such a layer would form, or last at a process's temperature, isn't tested here. Each reactant and product is at its lowest found, in a cell of its own with the whole layer. But Si3H8* was sought by landing the free molecule, so a lower form may lie behind a barrier. A path may pass through such a form, and the values still count from the given one.", "the_layer_alone_in_rev-vdW-DF2": {"copies_by_their_bonds": {"C to 1 Si": 6}}, "search": "The learned potential PET-MAD began 18 scans and 40 guesses with the bonds half made, tried tops in 64 further arrangements of the spectators, and refined the lowest. DFT tried 3 of its lowest paths, and a lower one may exist. Moves between sites, of the spectators too, are taken to be faster than the step.", "known_errors": ["Against 15 barriers of small molecules on Ru, Rh, Ir and NiAl, derived from measurements (three are those of functionals that match molecular beams, one of them RPBE), the mean absolute error was 0.41 eV (46% of the mean size) in rev-vdW-DF2, 0.50 (55%) in r²SCAN+rVV10, 0.35 (39%) in optB88-vdW and 0.16 (18%) in RPBE. On average rev-vdW-DF2 put the 7 from the gas 0.56 eV (77%) too low, the 5 splittings on the surface 0.29 eV (31%) too low and the 3 recombinations 0.28 eV (22%) too high. In rev-vdW-DF2, 29 differences between them of over 0.2 eV (0.87 on average) were 58% off, and 86% had the right sign. So rev-vdW-DF2 missed our pass mark (0.2 eV and 25%, with differences under 50% off and 85% right in sign). RPBE met it. Trends between faces are barely tested. No measured case had a halogen, a precursor or a large ligand, or was on Mo or a silicide.", "That check is of clean faces. Among spectators only two values were checked, water's binding among O on Ru and CO's barrier to burning among O on Rh (with 0.44 of a layer, against the measured 0.5), and the mean absolute error was 0.18 eV (20% of the mean size) in rev-vdW-DF2, 0.33 (37%) in r²SCAN+rVV10, 0.18 (21%) in optB88-vdW and 0.27 (30%) in RPBE. These are too few for a pass.", "A lower arrangement may exist. A fragment that is no step's reactant has seldom had such a start.", "Of 161 random states and tops on covered faces, a search twice as long from another seed found one lower by over 0.1 eV for 29 (18%), by 1.12 eV at most, and only a higher one for 25. It found one for 1 of the 2 that had none.", "In 14 random cases with no spin in the narrower cells, VASP's r²SCAN+rVV10 gave the saddles' heights over their two ends within 0.008 eV of this program's on average (1.0% of their mean size), and 0.04 eV at worst."], "outcome": "The top is a saddle that was converged on DFT's forces, with a negative curvature along its mode. DFT relaxations from its two sides gave the structures before and after it. Those could stop at 0.05 eV/Å, so either may be a shelf and no true minimum.", "top_above_the_reactants_eV": {"covered": {"rev-vdW-DF2": 0.21, "r²SCAN+rVV10": 0.18, "optB88-vdW": 0.27, "RPBE": 0.35, "range": "0.17 eV, 67% of their mean size (0.09 eV without RPBE)"}, "clean": {"rev-vdW-DF2": 0.15, "r²SCAN+rVV10": 0.09, "optB88-vdW": 0.21, "RPBE": 0.19}}, "top_above_the_free_molecule_eV": {"covered": {"rev-vdW-DF2": -0.32, "r²SCAN+rVV10": -0.37, "optB88-vdW": -0.41, "RPBE": 0.67, "range": "1.08 eV, 244% of their mean size (0.09 eV without RPBE)", "signs": "differ, but only by RPBE's"}, "clean": {"rev-vdW-DF2": -0.33, "r²SCAN+rVV10": -0.43, "optB88-vdW": -0.38, "RPBE": 0.48}}, "top_above_the_products_eV": {"covered": {"rev-vdW-DF2": 1.54, "r²SCAN+rVV10": 1.8, "optB88-vdW": 1.53, "RPBE": 1.53, "range": "0.27 eV, 17% of their mean size (0.27 eV without RPBE)"}, "clean": {"rev-vdW-DF2": 1.62, "r²SCAN+rVV10": 1.86, "optB88-vdW": 1.64, "RPBE": 1.63}}, "reaction_energy_eV": {"covered": {"rev-vdW-DF2": -1.33, "r²SCAN+rVV10": -1.62, "optB88-vdW": -1.26, "RPBE": -1.18, "range": "0.44 eV, 33% of their mean size (0.36 eV without RPBE)", "signs": "agree"}, "clean": {"rev-vdW-DF2": -1.47, "r²SCAN+rVV10": -1.77, "optB88-vdW": -1.42, "RPBE": -1.44}}, "rise_of_the_top_from_the_clean_face_eV": {"rev-vdW-DF2": 0.01, "r²SCAN+rVV10": 0.06, "optB88-vdW": -0.03, "RPBE": 0.19, "range": "0.22 eV, of values near zero (0.09 eV without RPBE)", "signs": "too near zero to tell"}, "rates": {"about": "By transition-state theory, at kT/h over the highest in free energy of the top and the two sides, with no tunnelling, diffusion or count of equivalent paths. Where two fragments meet, a constant is per site, and is to be multiplied by both coverages. The adsorbate's atoms vibrate harmonically on a rigid slab, with imaginary modes and those under 50 cm⁻¹ raised to that, which understates the entropy of what is loosely bound. They leave out the layer's own vibrations and the entropy of its arrangements.", "°C": [200, 300, 400], "forward": {"rev-vdW-DF2_zero_point_change_to_the_top_eV": -0.07, "rev-vdW-DF2_prefactor_over_the_top_at_300_°C_per_s": "7.9e+11", "log10_rate_constant_per_s": {"rev-vdW-DF2": [10.4, 10.7, 10.9], "r²SCAN+rVV10": [10.8, 11.0, 11.1], "optB88-vdW": [9.8, 10.1, 10.4], "RPBE": [9.0, 9.5, 9.8], "range": [1.8, 1.5, 1.3], "range_without_RPBE": [1.0, 0.9, 0.7]}}, "backward": {"rev-vdW-DF2_zero_point_change_to_the_top_eV": -0.07, "rev-vdW-DF2_prefactor_over_the_top_at_300_°C_per_s": "6.7e+12", "log10_rate_constant_per_s": {"rev-vdW-DF2": [-2.8, -0.1, 1.9], "r²SCAN+rVV10": [-5.6, -2.4, -0.1], "optB88-vdW": [-2.8, 0.0, 1.9], "RPBE": [-2.7, 0.0, 2.0], "range": [2.9, 2.4, 2.1], "range_without_RPBE": [2.8, 2.4, 2.0]}}, "from_the_gas": {"about": "Of an ideal gas that is trapped at every collision, and then either leaves or takes this step, on 15 sites a nm². It assumes a free way to where the path begins, which may be a ready hole in the layer, so the real chance may be orders of magnitude lower.", "collisions_per_site_and_s_at_10_Pa": [8400.0, 7600.0, 7000.0], "log10_chance_per_collision_if_the_way_in_is_free": {"rev-vdW-DF2": [-1.0, -1.5, -1.8], "r²SCAN+rVV10": [-0.6, -1.1, -1.4], "optB88-vdW": [-0.3, -0.7, -1.1], "RPBE": [-11.5, -10.2, -9.2], "range": [11.2, 9.5, 8.1], "range_without_RPBE": [0.7, 0.8, 0.7]}}}, "in_rev-vdW-DF2": {"apart": {"Si3H8*": "it lies clear of the slab", "H*": "H to 1 Si", "SiH3SiHSiH3*": "Si to 1 Si"}, "along_the_path": {"before": {"eV_against_the_top_on_the_structures_mesh": -0.2, "parting_Si5–H6_Å": 1.5, "bonded": "it lies clear of the slab"}, "top": {"eV_against_the_top_on_the_structures_mesh": 0.0, "parting_Si5–H6_Å": 1.64, "bonded": "H to 1 Si"}, "after": {"eV_against_the_top_on_the_structures_mesh": -1.49, "parting_Si5–H6_Å": 3.54, "bonded": "Si to 1 Si; H to 1 Si"}}, "at_the_top": {"bonds_to_the_slab_Å": {"H6–Si(s)": [1.85]}, "own_bonds_Å": {"Si1–H2": 1.49, "Si1–H3": 1.5, "Si1–H4": 1.5, "Si1–Si5": 2.34, "Si5–H6": 1.64, "Si5–H7": 1.52, "Si5–Si8": 2.35, "Si8–H9": 1.5, "Si8–H10": 1.5, "Si8–H11": 1.5}, "bader_charge_e": -0.21, "bader_charges_e": {"Si1": 1.92, "Si5": 1.01, "Si8": 1.91}, "work_function_eV": {"the_layer_alone": 4.23, "with_it": 4.45}, "wavenumbers_cm-1": "202i 52 53 59 67 96 121 150 169 335 396 429 440 482 532 556 587 677 757 828 851 891 911 914 919 1256 2011 2102 2127 2132 2135 2140 2158", "to_the_nearest_spectators_Å": ["H2–H(l) 2.42", "H2–H(l) 2.51", "H10–H(l) 2.56"], "structure_Å": "Si1 0.00 0.00 3.65; H2 -1.05 -0.84 3.01; H3 -0.39 1.44 3.49; H4 0.02 -0.32 5.12; Si5 2.10 -0.36 2.68; H6 2.21 0.80 1.53; H7 3.08 0.39 3.56; Si8 2.79 -2.59 2.92; H9 1.63 -3.50 2.66; H10 3.86 -2.91 1.92; H11 3.34 -2.88 4.29; Si(s) 2.34 1.82 -0.02; H(l) -0.92 -3.16 2.30; H(l) -3.09 0.27 2.06; H(l) 5.48 -4.83 2.39"}}, "notes": ["In RPBE the reactant lies above the free molecule at this structure, so barriers and rates from that state mean little there."], "run_times": ["a search for a fragment's layers with the learned potential PET-MAD (176 atoms): 6,573 s on 16 vCPUs (AMD EPYC).", "anneals by molecular dynamics, and relaxations with a learned potential, and not DFT (120 atoms): 118 s on one shared H100.", "relaxations with a learned potential, and not DFT (120 atoms): 1 s on one shared H100.", "rev-vdW-DF2 relaxation of a slab in our DFT code, 4 runs (120 atoms): 216 to 423 s each on 16 vCPUs (AMD EPYC).", "rev-vdW-DF2 single point on a slab in our DFT code, with a search for lower electronic states, 4 runs (120 to 131 atoms): 54 to 1,646 s each on 16 vCPUs (AMD EPYC, Intel Xeon).", "a search for a fragment's poses with the learned potential PET-MAD (107 atoms): 632 s on 16 vCPUs (AMD EPYC).", "a search for a step's saddles with the learned potential PET-MAD, 2 runs (107 to 131 atoms): 1,278 to 1,384 s each on 16 vCPUs (AMD EPYC).", "a search for a fragment's poses among spectators with the learned potential PET-MAD (131 atoms): 441 s on 16 vCPUs (Intel Xeon).", "rev-vdW-DF2 search for a saddle and its ends in our DFT code, with the learned potential PET-MAD choosing the steps (131 atoms): 2,037 s on 16 vCPUs (Intel Xeon).", "r²SCAN+rVV10 single point on a slab in our DFT code, with a search for lower electronic states, 2 runs (120 to 131 atoms): 208 to 312 s each on 16 vCPUs (AMD EPYC, Intel Xeon).", "optB88-vdW single point on a slab in our DFT code, with a search for lower electronic states, 2 runs (120 to 131 atoms): 51 to 77 s each on 16 vCPUs (AMD EPYC, Intel Xeon).", "RPBE single point on a slab in our DFT code, with a search for lower electronic states, 2 runs (120 to 131 atoms): 36 to 38 s each on 16 vCPUs (AMD EPYC).", "rev-vdW-DF2 force constants of an adsorbate by finite differences in our DFT code, 2 runs (131 atoms): 535 to 648 s each on 16 vCPUs (AMD EPYC)."]}